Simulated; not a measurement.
{"formula": "La2SiO5", "space_group": "P2_1/c", "property": "surface energy and band edges", "of": {"face": "(0 1 0)", "termination": "O, with La at 0.64 Å beneath it as cut"}, "method": {"name": "r²SCAN on a slab, with HSE06 for the band edges that are marked so", "program": "dft", "known_error": "In our tests on ten faces, ionisation energies were on average 0.4 eV off in HSE06 and 0.8 in r²SCAN, and up to 1.1 and 1.7 too low (MgO), and seven faces' affinities 0.3 and 0.4 eV off on average, and up to 0.9 and 1.2; the surface energy is untested."}, "notes": ["The band edges are the crystal's own, and leave out the face's states in the gap.", "The cut parts a slightly buckled plane of atoms, and a face that ends in the whole plane can have very different values.", "The cut breaks 19.4 La–O (2.43 to 3.18 Å) bonds per nm², for the two new faces together.", "The slab is bare and stoichiometric. A learned potential (PET-OMat) chose its cut and starting positions, from which r²SCAN relaxed it, with its middle held. A reconstruction may have been missed.", "The remaining notes are on the crystal's structure and ground state.", "The gap in r²SCAN is typically 20 to 30% too narrow, by our tests."], "caution": "Some of these results are doubtful; see the notes after them.", "values": {"surface_energy_J_per_m2": 0.9, "ionisation_energy_eV": 6.16, "electron_affinity_eV": 1.06, "ionisation_energy_hse06_eV": 6.87, "electron_affinity_hse06_eV": 0.64, "gap_at_face_eV": 4.56, "filled_surface_states_above_valence_top_eV": 0.22, "empty_surface_states_below_conduction_bottom_eV": 0.32, "tensile_surface_stress_averaged_over_directions_N_per_m": -0.7, "outer_atoms_move_out_from_slab_middle_A": {"O": -0.11}}, "structure": {"cell": {"a": 9.306, "b": 7.591, "c": 7.023, "beta": 108.85}, "sites": [["La", "4e", 0.0106, 0.125, 0.233], ["La", "4e", 0.3895, 0.1566, 0.0946], ["Si", "4e", 0.299, 0.5756, 0.0421], ["O", "4e", 0.112, 0.1269, 0.9531], ["O", "4e", 0.1207, 0.6314, 0.9945], ["O", "4e", 0.2916, 0.0724, 0.3674], ["O", "4e", 0.3656, 0.0371, 0.7514], ["O", "4e", 0.4087, 0.7414, 0.053]], "relaxed_in": "r²SCAN", "starting_structure": "a calculated one from the Materials Project", "slab": {"atoms": 96, "thickness_A": 22.8, "surface_cell": {"a": 7.02, "b": 9.31, "gamma": 71.2}}}, "ground_state": {"method": "r²SCAN", "program": "dft", "energy_above_hull_meV_per_atom": 0, "magnetic_order": "none"}, "notes_on_the_results": {"notes": ["The surface stress isn't converged with thickness: a thinner slab gives -0.9 N/m.", "The remaining notes are on the crystal's structure and ground state.", "Learned potentials relaxed some other structures of this formula and put them higher, and DFT didn't calculate them, so one may still be lower."]}, "run_times": {"this_property": ["The learned potential PET-OMat, first guess at the structure, which DFT may not use (32 atoms): 12 s on 4 vCPUs (AMD EPYC).", "The learned potential PET-OMat, screening and relaxations of candidate slabs, 4 runs: from 5.2 min (at most 128 atoms, 1 face) to 16 min (at most 128 atoms, 14 faces) on 16 vCPUs (AMD EPYC), summing to 34 min.", "r²SCAN relaxation in a fixed cell, 6 runs (cell with vacuum): from 1.9 min (64 atoms, 9 k-points, 7 steps) to 23 min (96 atoms, 6 k-points, 7 steps) on 16 vCPUs, summing to 48 min.", "r²SCAN single point (64 atoms, 9 k-points, cell with vacuum): 5 s on one H100 GPU.", "r²SCAN single point, 9 runs: from 7 s (32 atoms, 36 k-points) to 1.7 min (96 atoms, 9 k-points, cell with vacuum) on 16 vCPUs (AMD EPYC), summing to 5.9 min.", "r²SCAN single point, 2 runs (32 atoms): 40 s (3×3×3 k-mesh) and 44 s (36 k-points) on 4 vCPUs.", "r²SCAN single point with band energies, 3 runs (96 atoms, 9 k-points, cell with vacuum): from 1.9 min (bands at 16 k-points) to 6.6 min (bands at 17 k-points) on 16 vCPUs (AMD EPYC), summing to 12 min.", "r²SCAN single point with band energies, 2 runs (32 atoms, bands at 1 k-point): 14 s (12 k-points) and 18 s (20 k-points) on 4 vCPUs (AMD EPYC).", "HSE06 single point with band energies (32 atoms, 12 k-points, bands at 4 k-points): 5.0 min on 16 vCPUs (Intel Xeon).", "HSE06 single point, 3 runs (64 atoms, 4 k-points, cell with vacuum): 32 min to 2.4 h each on 16 vCPUs, summing to 4.7 h.", "Together these used 104 vCPU-hours and 5 s of an H100.", "These runs were for 3 cuts of its faces together."]}}